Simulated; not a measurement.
{"formula": "AgRhO2", "space_group": "R-3m", "property": "point defect", "of": {"defect": "C on O's site"}, "method": {"name": "r²SCAN supercell at one k-point, searched from several starting structures in PBEsol, corrected for its size, and set against HSE06's band edges", "program": "VASP 6.6.1, with our DFT code for the band edges and the permittivity, and pydefect 0.10.1 for the correction", "known_error": "Twenty-four acceptors' levels were 0.26 eV from measured ones on average, and mostly too deep; formation energies were 0.5 eV off for Schottky and Frenkel pairs, nearly all in halides, and a like calculation of neutral oxygen vacancies was 0.8 eV off."}, "notes": ["Charges from 0 to −2 were calculated, in a supercell of 72 atoms whose images lie 9.9 Å apart. There, at one mean-value k-point, away from Γ, VASP relaxed eight defect structures with PBEsol, and then, with r²SCAN, the best at each charge that the defect held. A relaxation stops, often at its first step in the second functional, once it is predicted to gain under 4 meV more in the first or 8 meV in the second, and that gain is counted. One that runs out of steps may have up to 50 meV left. The size correction (after Kumagai and Oba) uses a static permittivity of 11.8 to 12.4 by axis.", "O₂ is taken as no richer than at 1000 K and 1 bar, and all else is at 0 K.", "Only the nearest neighbours are listed, so longer bonds may be left out.", "The remaining notes are on the crystal's structure and ground state.", "r²SCAN puts Cu's and Ag's filled d levels too high, so such a compound's gap is typically 0.8 to 1.5 eV too narrow, and can close."], "caution": "Some of these results are doubtful; see the notes after them.", "values": {"host_band_gap_eV": 2.11, "stable_charges": [0, -1], "further_charges_may_be_stable": true, "transition_levels": [{"charges": "0/-1", "above_valence_band_eV": 1.52, "below_conduction_band_eV": 0.59}], "formation_energy_with_fermi_level_at_valence_band_top_eV": {"0": 4.09, "-1": 5.61}, "formation_energy_with_fermi_level_in_mid_gap_eV": 4.09, "growth_for_these_energies": {"favours_the_defect": "most", "chemical_potentials_from_elements_at_0_K_eV": {"C": -1.55, "O": -1.28}, "in_equilibrium_with": ["elemental Ag", "solid Rh₂O₃ from the Materials Project", "solid AgRh(CO₃)₂ from our own calculations"]}, "unpaired_electrons": {"0": 0, "-1": 1}, "capture_of_a_carrier": {"charge_before": -1, "captures": "hole", "zero_phonon_line_eV": 1.52, "relaxation_energy_eV": 0.13, "mean_phonon_energy_meV": 67, "huang_rhys_factor": 1.9, "classical_barrier_to_nonradiative_capture_eV": 3.71, "emission_peak_if_radiative_eV": 1.39, "emission_width_at_300_K_eV": 0.24}}, "structure": {"cell": {"a": 3.075, "c": 18.684}, "sites": [["Ag", "3a", 0, 0, 0], ["Rh", "3b", 0, 0, 0.5], ["O", "6c", 0, 0, 0.1126]], "relaxed_in": "r²SCAN", "starting_structure": "a calculated one from the Materials Project"}, "ground_state": {"method": "r²SCAN", "program": "our DFT code", "energy_above_hull_meV_per_atom": 0, "magnetic_order": "none"}, "notes_on_the_results": {"notes": ["Aligned by the mean electrostatic potential, HSE06's valence-band top lies 0.87 eV below r²SCAN's, and its conduction-band bottom 0.42 eV above r²SCAN's, whose gap is 0.82 eV with the supercell's settings. Unless it is said below, a deep level stays put while those edges move, so its depth changes by that edge's shift.", "It isn't clear whether one of its orbitals shifts with a band edge from r²SCAN to HSE06, which leaves its level (−1/−2) unsettled.", "At a charge of −2, it has 3 Rh at 1.97 Å and 1 Ag at 2.06 Å, where O had 3 Rh at 2.04 Å and 1 Ag at 2.10 Å. At a charge of −1, with one unpaired electron and 55% of the atoms' spin on three Rh and one Ag, it has 3 Rh at 1.94 Å and 1 Ag at 2.09 Å, where O had 3 Rh at 2.04 Å and 1 Ag at 2.10 Å. At a charge of 0, it has 3 Rh at 1.91 Å and 1 Ag at 2.14 Å, where O had 3 Rh at 2.04 Å and 1 Ag at 2.10 Å.", "At a charge of −1 the defect can capture a hole from the valence-band top, which frees 1.52 eV. The atoms then move, by 1.1 amu^½ Å in mass-weighted distance, and give 0.13 eV to phonons, so the emission peaks at 1.39 eV. Of that relaxation, 0.02 eV is the correction for the cell's size, mostly for the ions' polarisation beyond it. The motion and its forces are only those within the cell. By the forces that set off that motion, the phonons' mean energy is 67 meV, and so the Huang–Rhys factor is 1.9. That makes the band 0.22 eV wide at half its height in the cold, and 0.24 eV at 300 K. The two states' parabolas cross 3.7 eV up, which is the classical barrier to capture without light. Any error in HSE06's gap passes into these energies. Stiff modes rule the phonons' mean energy, so the Huang–Rhys factor is a lower bound. In our tests in GaN, this method's emission peaks were 0.15 to 0.9 eV too low.", "This method has missed carriers that trap themselves on low-spin Co in its oxides, so it may miss one on Rh here, and a level near a band edge may in truth be deeper. No run was made at a positive charge, since the search stops where PBEsol shows no level of the defect's own for more holes, so such a state isn't ruled out. Not every starting structure settled in the search for a distortion that traps a hole at a charge of −2, so a lower state at a charge of −1 may have been missed.", "The energy at a charge of −2 turns on whether one of its orbitals shifts with a band edge from r²SCAN to HSE06, so neither that nor its levels are settled. Whether a charge more negative than −1 is stable isn't known, since that turns on an energy that this method can't give.", "These numbers aren't settled, and are only for information. With the Fermi level at the valence-band top, the formation energy came out at 7.52 eV at a charge of −2. Counted from the valence-band top, the runs put the level (−1/−2) at 1.91 eV."]}, "run_times": {"this_property": ["Our DFT code, r²SCAN single point (4 atoms, 256 k-points): 4 s on 4 vCPUs (AMD EPYC).", "Our DFT code, HSE06 single point with band energies (4 atoms, 432 k-points, bands at 4 k-points): 52 s on 16 vCPUs (AMD EPYC).", "Our DFT code, r²SCAN single point with band energies (4 atoms, 432 k-points, bands at 4 k-points): 4 s on 4 vCPUs (AMD EPYC).", "Our DFT code, r²SCAN DFPT Γ-point phonons, permittivity and Born charges with their ground state (4 atoms, 400 k-points, further k-points of its own for the field's response): 33 s on 4 vCPUs (Intel Xeon).", "pydefect, finite-size charge corrections, 8 runs: 2 to 3 s each on 4 vCPUs (AMD EPYC), summing to 22 s.", "Its runs, timed or not, include those on the perfect crystal, and any on an element, but not those behind its hull of competing phases."]}}